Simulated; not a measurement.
{"formula": "CsLiPtBr6", "space_group": "P312", "property": "electric field gradients and quadrupole couplings", "method": {"name": "r²SCAN+rVV10", "program": "dft", "known_error": "In our tests on 74 crystals, 83 quadrupole couplings of various elements lay typically 10% from the measured ones, and within 25% four times in five, though small ones can be far off."}, "notes": ["The gradients are for atoms at rest. Vzz is the tensor's principal value of largest size. A coupling is the size of eQVzz/h, for the isotope's tabulated quadrupole moment Q (Stone, IAEA, INDC(NDS)-0833, 2021).", "Spin–orbit coupling is left out, which can move the gradients at and beside Pt. In our tests it moved some heavy elements' by next to nothing, and Bi's in Bi₂Se₃ by over half.", "The remaining notes are on the crystal's structure and ground state.", "In our tests on compounds of Rh, Ir, Pd, Pt or Au with oxygen or a halogen, the gap in r²SCAN+rVV10 was typically 30 to 50% narrower than HSE06's, which may itself be too wide.", "With spin–orbit coupling a gap in r²SCAN+rVV10 is usually too narrow, so it needn't be nearer the real one than the gap without."], "structure": {"cell": {"a": 6.644, "c": 8.14}, "sites": [["Cs", "1a", 0, 0, 0], ["Li", "1d", "1/3", "2/3", 0.5], ["Pt", "1f", "2/3", "1/3", 0.5], ["Br", "6l", 0.37, 0.0215, 0.6768]], "relaxed_in": "r²SCAN+rVV10", "starting_structure": "a calculated one from the Alexandria database"}, "values": {"sites": {"Cs": {"Vzz_1e21_V_per_m2": -7.31, "asymmetry": 0.0, "isotope": "133Cs", "quadrupole_coupling_size_MHz": 0.606, "highest_NQR_line_MHz": 0.13}, "Li": {"Vzz_1e21_V_per_m2": 0.022, "asymmetry": 0.0, "isotope": "7Li", "quadrupole_coupling_size_MHz": 0.022, "highest_NQR_line_MHz": 0.011}, "Pt": {"Vzz_1e21_V_per_m2": null}, "Br": {"Vzz_1e21_V_per_m2": 56.8, "asymmetry": 0.15, "Vzz_axis": "towards a neighbouring Pt", "isotope": "79Br", "quadrupole_coupling_size_MHz": 424, "highest_NQR_line_MHz": 213}}}, "ground_state": {"method": "r²SCAN+rVV10", "program": "dft", "energy_above_hull_meV_per_atom": 90, "magnetic_order": "none"}, "notes_on_the_results": {"notes": ["In 10²¹ V/m², Vzz comes out as +1.5 (asymmetry 0.00) at Pt. That isn't given as a value, since it's what is left of large parts that cancel, on which our codes have disagreed.", "By Löwdin's projections, Br's p orbital along the axis of Vzz holds 1.47 electrons, and the two across it 1.94 each on average. These counts move charge from anions to cations, so they compare only between sites with like neighbours, and to about 0.03 electron. In our tests such counts followed large changes of a gradient, but not always those of about 10%."]}, "run_times": {"this_property": ["r²SCAN+rVV10 single point with electric field gradients (9 atoms, 150 k-points): 26 s on 4 vCPUs (Intel Xeon).", "r²SCAN+rVV10 single point (9 atoms, 150 k-points): 31 s on 4 vCPUs (Intel Xeon).", "Together these used 3.8 vCPU-minutes."]}}